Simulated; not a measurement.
{"reaction": "IrCp(CO)2 → IrCp(CO) + CO", "what": "Loss of CO from dicarbonyl(cyclopentadienyl)iridium as a neutral molecule, in the gas", "ligands": {"Cp": "cyclopentadienyl", "CO": "carbonyl"}, "about": "Each species is calculated as one uncharged molecule in vacuum, in its lowest form found, whatever its form in a real solid, liquid or vapour. Molecules are chosen to fill series, and some have never been made.", "series": ["Loss of CO from MCp(CO)2 as a neutral molecule, in the gas", "Loss of L from IrCp(CO)L as a neutral molecule, in the gas", "Loss of CO from Ir(CO)2Z as a neutral molecule, in the gas", "Loss of CO from IrCp(CO)Z (Z neutral) as a neutral molecule, in the gas"], "method": {"program": "The DFT code, in Gaussian basis sets, with all electrons and scalar relativity (X2C).", "structures": "Shapes, conformers and spins were searched with the learned potential OrbMol-v2. The lowest few of each spin were then relaxed in PBE0-D3(BJ), which also gave the harmonic vibrations. That used x2c-TZVPPall on C and H, and the energies' basis on other atoms.", "energies": "Single points on those structures, each with a search for lower electronic states, in x2c-TZVPPall (quadruple zeta from K on) with added diffuse functions, and with no counterpoise correction. Open shells are unrestricted, and so is a singlet where that lowers it. Each species has the spin that is lowest in ωB97M-V, which is the main method. ωB97M(2) is a double hybrid. Its second-order term can fail badly for a partly filled d shell, above all in the first row.", "CCSD(T)": "On restricted Hartree–Fock orbitals, in x2c-TZVPPall, plus MP2's change on going to x2c-QZVPPall with added diffuse functions. Hf to Hg instead have cc-pwCVTZ-PP and cc-pwCVQZ-PP, with core potentials. The valence is correlated, with any shells just under it, and the rest is frozen. It isn't extrapolated to a complete basis.", "thermal_terms": "An ideal gas at 1 bar, of rigid rotors with PBE0-D3(BJ)'s unscaled harmonic vibrations. The entropy of modes under about 100 cm⁻¹ is damped by Grimme's formula. Only one conformer counts, so entropies and free energies of floppy molecules are rough. All the methods share these terms, and the spin–orbit shift.", "charges_and_bond_orders": "Intrinsic charges and spin populations come from the DFT code's own form of intrinsic atomic orbitals, and bond orders are Wiberg–Mayer indices in similar orbitals.", "spin_orbit_coupling": "Its shift is that of self-consistent two-component PBE0, in a triple-zeta basis with spin–orbit core potentials on heavy atoms. A light degenerate radical has its first-order lowering instead, and a free F, Cl or Br atom has its hydride's shift plus that lowering (an atom's from the DFT code's built-in PBE atom)."}, "check_against_measurements": "This reaction counts as unchecked, as the check had too few cases like it. On 25 measured binding enthalpies of neutral ligands (mostly CO on transition metals, and amines and ethers on group 13), ωB97M-V is off by a mean of 13 kJ/mol (12%), and misses the marks that were set beforehand.", "check_of_the_search": "Of 139 random reactions that were searched again, with 2.5 times the effort and other random starts, 0 of 263 species and 2 of 32 saddles came out over 4 kJ/mol lower. The largest fall in a barrier was 41 kJ/mol (13%). The reaction enthalpies moved by a mean of 0.1 kJ/mol (0.04%). That leaves out 1 whose repeat hadn't ended.", "doubts": ["Some of these results are doubtful; see the notes after them."], "products_less_reactants": {"enthalpy_at_298_K_kJ_per_mol": {"ωB97M-V": 271.4, "PBE0-D3(BJ)": 298.5, "r²SCAN-D4": 299.6, "ωB97M(2)": 296.4, "CCSD(T)": 283.9}, "agreement": "The 5 values agree on its sign. They span 28 kJ/mol, or 10% of ωB97M-V's.", "its_parts_kJ_per_mol": {"ωB97M-V electronic energy": 289.1, "spin–orbit shift": -9.0, "PBE0-D3(BJ) zero-point energy": -12.6, "heating to 298 K": 3.8}, "PBE0-D3(BJ)_entropy_at_298_K_J_per_mol_K": 167, "ωB97M-V_Gibbs_energy_at_1_bar_kJ_per_mol": {"298 K": 222, "500 K": 187, "700 K": 153}, "D3(BJ)_dispersion's_part_of_PBE0's_value_kJ_per_mol": 8.8}, "the_broken_bond_in_PBE0-D3(BJ)": {"ligand": "CO", "distances_Å": {"Ir–C": 1.841}, "bond_order": 1.13, "relaxed_force_constant_N_per_m": 442, "ligand's_intrinsic_charge_e": -0.13, "ligand's_Bader_charge_e": -0.18, "electronic_energy_to_part_the_unrelaxed_fragments_kJ_per_mol": 325, "their_relaxation_afterwards_kJ_per_mol": {"the rest": -6, "the ligand": -3}}, "ceilings_on_the_rate": {"method": "A rough ceiling, as no path was searched: the equilibrium constant, times the rate at which the two products would rejoin if every collision of hard spheres 5 Å across did so, and at most kT/h. A barrier to rejoining, a change of spin or the need to line up makes the real rate lower, perhaps by powers of ten. It's the forward rate alone, in the high-pressure limit, so a small molecule at a reactor's pressure can be far slower, and a surface far faster. The rates aren't checked against measurements, and an error of 10 kJ/mol changes one 8-fold at 300 °C. The methods share their entropies, whose error can be tenfold too, and isn't in the spread.", "200 °C": {"log10_of_the_rate_per_s": {"ωB97M-V": -11.3, "PBE0-D3(BJ)": -14.3, "r²SCAN-D4": -14.4, "ωB97M(2)": -14.1, "CCSD(T)": -12.7}, "spread_across_methods_in_powers_of_ten": 3.1, "in_ωB97M-V": {"set_by": "the products' parting", "ΔH_kJ_per_mol": 271, "log10_of_the_prefactor_of_exp(−ΔH/RT)_per_s": 18.6}}, "300 °C": {"log10_of_the_rate_per_s": {"ωB97M-V": -6.1, "PBE0-D3(BJ)": -8.6, "r²SCAN-D4": -8.7, "ωB97M(2)": -8.4, "CCSD(T)": -7.2}, "spread_across_methods_in_powers_of_ten": 2.6, "in_ωB97M-V": {"set_by": "the products' parting", "ΔH_kJ_per_mol": 270, "log10_of_the_prefactor_of_exp(−ΔH/RT)_per_s": 18.5}}, "400 °C": {"log10_of_the_rate_per_s": {"ωB97M-V": -2.4, "PBE0-D3(BJ)": -4.5, "r²SCAN-D4": -4.6, "ωB97M(2)": -4.4, "CCSD(T)": -3.4}, "spread_across_methods_in_powers_of_ten": 2.2, "in_ωB97M-V": {"set_by": "the products' parting", "ΔH_kJ_per_mol": 269, "log10_of_the_prefactor_of_exp(−ΔH/RT)_per_s": 18.5}}}, "species": [{"species": "IrCp(CO)2", "name": "dicarbonyl(cyclopentadienyl)iridium", "formula": "C7H5IrO2", "spin": "singlet", "spins_tried": ["singlet", "triplet"], "starts_relaxed": {"by the learned potential": 30, "by DFT, until clearly higher": 2}, "in_PBE0-D3(BJ)": {"bonds_to_the_centre": [{"ligand": "Cp", "count": 1, "binds": "by 5 of its 5 possible donor atoms", "distances_Å": {"Ir–C": [2.244, 2.246, 2.28, 2.285, 2.286]}, "sum_of_those_bonds'_orders": 1.05, "ligand's_intrinsic_charge_e": -0.37}, {"ligand": "CO", "count": 2, "distances_Å": {"Ir–C": 1.841}, "bond_order": 1.13, "relaxed_force_constant_N_per_m": 442, "ligand's_intrinsic_charge_e": -0.13}], "angles_degrees": {"C–Ir–C": [88], "C–Ir–Cp": [136]}, "centre's_charge_e": {"intrinsic": 0.62, "Bader": 0.54}, "dipole_moment_D": 3.86, "highest_filled_level_eV": -6.08, "orbital_gap_eV": 5.3, "zero_point_energy_kJ_per_mol": 267.9, "entropy_at_298_K_J_per_mol_K": 407, "strongest_harmonic_infrared_bands_[cm⁻¹,km/mol]": [[579, 31], [627, 35], [828, 64], [2074, 978], [2138, 930]], "atoms_Å": "Ir 0.000 0.000 0.000; C -0.504 -1.949 1.071; C 0.795 -2.039 0.503; C 1.648 -1.087 1.152; C 0.866 -0.374 2.082; C -0.472 -0.882 2.008; H -1.358 -2.554 0.816; H 1.103 -2.739 -0.258; H 2.696 -0.936 0.950; H 1.206 0.424 2.722; H -1.304 -0.541 2.603; C 0.405 0.246 -1.779; O 0.660 0.389 -2.888; C -1.034 1.520 -0.104; O -1.682 2.464 -0.161"}}, {"species": "IrCp(CO)", "name": "carbonyl(cyclopentadienyl)iridium", "formula": "C6H5IrO", "spin": "triplet", "⟨S²⟩_in_ωB97M-V": 2.006, "spins_tried": ["singlet", "triplet"], "electronic_energies_of_other_low_spins_over_this_one_kJ_per_mol": {"broken-symmetry singlet (a mixture of spins, with ⟨S²⟩ = 0.63 in ωB97M-V)": {"ωB97M-V": 8.4, "PBE0-D3(BJ)": 7.5, "r²SCAN-D4": 9.2, "ωB97M(2)": 5.5}}, "starts_relaxed": {"by the learned potential": 82, "by DFT, until clearly higher": 2}, "in_PBE0-D3(BJ)": {"bonds_to_the_centre": [{"ligand": "Cp", "count": 1, "binds": "by 5 of its 5 possible donor atoms", "distances_Å": {"Ir–C": [2.229, 2.241, 2.242, 2.26, 2.26]}, "sum_of_those_bonds'_orders": 1.54, "ligand's_intrinsic_charge_e": -0.31}, {"ligand": "CO", "count": 1, "distances_Å": {"Ir–C": 1.846}, "bond_order": 1.23, "relaxed_force_constant_N_per_m": 412, "ligand's_intrinsic_charge_e": -0.17}], "angles_degrees": {"C–Ir–Cp": [141]}, "centre's_charge_e": {"intrinsic": 0.48, "Bader": 0.36}, "centre's_intrinsic_spin_population": 1.3, "dipole_moment_D": 3.27, "highest_filled_level_eV": -5.59, "orbital_gap_eV": 2.76, "zero_point_energy_kJ_per_mol": 241.9, "entropy_at_298_K_J_per_mol_K": 377, "strongest_harmonic_infrared_bands_[cm⁻¹,km/mol]": [[531, 17], [543, 12], [825, 65], [1023, 26], [2082, 1202]], "atoms_Å": "Ir 0.000 0.000 0.000; C 2.228 -0.115 0.357; C 1.585 -1.145 1.095; C 0.714 -0.533 2.043; C 0.826 0.880 1.889; C 1.759 1.138 0.847; H 2.937 -0.258 -0.443; H 1.730 -2.204 0.956; H 0.101 -1.047 2.766; H 0.293 1.625 2.457; H 2.049 2.111 0.486; C -0.408 0.523 -1.723; O -0.599 0.874 -2.799"}}, {"species": "CO", "name": "carbon monoxide", "formula": "CO", "smiles": "[C-]#[O+]", "spin": "singlet"}], "notes_on_the_results": {"doubts": ["In ωB97M-V the broken-symmetry singlet (a mixture of spins, with ⟨S²⟩ = 0.63 in ωB97M-V) of IrCp(CO) is only 8 kJ/mol higher, which is too little to be sure of its spin."]}, "run_times": ["search over shapes, conformers and spins, with the learned potential OrbMol-v2, 3 runs (2 to 15 atoms): 11 to 153 s each on 4 vCPUs (AMD EPYC, Intel Xeon).", "PBE0-D3(BJ) relaxations and vibrations, in the DFT code, 2 runs (13 to 15 atoms): 437 to 584 s each on 8 vCPUs (AMD EPYC).", "single points in four functionals, with PBE0's charges and bond orders, in the DFT code, 3 runs (13 to 15 atoms): 157 to 322 s each on 8 vCPUs (AMD EPYC).", "PBE0-D3(BJ) relaxations and vibrations, in the DFT code (2 atoms): 6 s on 4 vCPUs (AMD EPYC).", "single points in four functionals, with PBE0's charges and bond orders, in the DFT code (2 atoms): 9 s on 4 vCPUs (AMD EPYC).", "PBE0 single points without and with spin–orbit coupling, in the DFT code (15 atoms): 9 s on 8 vCPUs (AMD EPYC).", "CCSD(T) in a triple-zeta basis, and MP2 in a quadruple-zeta one, in the DFT code, 2 runs (13 to 15 atoms): 239 to 778 s each on 32 vCPUs (AMD EPYC).", "PBE0 single points without and with spin–orbit coupling, in the DFT code, 2 runs (2 to 13 atoms): 3 to 84 s each on 4 vCPUs (AMD EPYC).", "CCSD(T) in a triple-zeta basis, and MP2 in a quadruple-zeta one, in the DFT code, in which at least one calculation stopped for want of memory (13 atoms): 195 s on 16 vCPUs (AMD EPYC).", "CCSD(T) in a triple-zeta basis, and MP2 in a quadruple-zeta one, in the DFT code (2 atoms): 3 s on 4 vCPUs (AMD EPYC).", "PBE0-D3(BJ) single points of the two unrelaxed fragments, in the DFT code (13 atoms): 24 s on 4 vCPUs (AMD EPYC)."]}